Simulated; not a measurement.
{"formula": "PdRhVS4", "space_group": "Imma", "property": "Bader charges", "method": {"name": "r²SCAN, with Bader's analysis of the density", "program": "our DFT code", "known_error": "In our tests on over 100 crystals, our DFT code's and VASP's mean charges of an element differed by 0.01 e in the median, and by about 0.3 e at most, in perchlorates, where our DFT code's match a calculation with all the electrons."}, "notes": ["Sites are numbered by element in the order of the structure's list, and are given only where an element's atoms differ by 0.05 e or more.", "A Bader charge is not an oxidation state: in a salt it's usually smaller, and in an alloy it also counts how the atoms share the space.", "Our own script averages the atoms' charges, and gives any maximum of the density on a bond between two like atoms of a non-metal or metalloid to those atoms.", "Electrons between the atoms, as in an electride, count as an atom's unless the density has a maximum there.", "The remaining notes are on the crystal's structure and ground state.", "Without a U, r²SCAN can turn an insulating sulfide or selenide with moments into a metal, as r²SCAN did GaV₄S₈ in our tests, though most such metals had no gap in HSE06 either.", "r²SCAN can give a metal moments that are too large, or that the real one lacks, and can choose the wrong order."], "structure": {"cell": {"a": 6.814, "b": 7.241, "c": 9.935}, "sites": [["Pd", "4e", 0, 0.25, 0.6303], ["Rh", "4a", 0, 0, 0], ["V", "4c", 0.25, 0.25, 0.25], ["S", "8h", 0, 0.0198, 0.24], ["S", "8i", 0.2272, 0.25, 0.0083]], "relaxed_in": "r²SCAN", "starting_structure": "a calculated one from the Alexandria database"}, "values": {"mean_charges_e": {"Pd": 0.35, "Rh": 0.6, "V": 1.54, "S": -0.62}, "charges_of_unlike_sites_e": {"S1": -0.71, "S2": -0.53}, "mean_basin_volumes_Å3": {"Pd": 19.4, "Rh": 14.1, "V": 9.3, "S": 19.9}}, "ground_state": {"method": "r²SCAN", "program": "our DFT code", "energy_above_hull_meV_per_atom": 87, "magnetic_order": "ferromagnetic"}, "run_times": {"this_property": ["Our DFT code, r²SCAN single point with Bader charges (14 atoms, 384 k-points, spin-polarised): 44 s on 16 vCPUs (Intel Xeon)."]}}